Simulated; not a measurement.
{"material": "P6₃/mmc V₂AlC(10-10) on Pnma Nb₂C(100)", "family": "joints between two conductors", "design": {"substrate": "Nb2C", "film": "V2AlC", "fit": 1}, "method": "One abrupt interface between two stoichiometric slabs in vacuum, at 0 K, with the film strained to the substrate. Indices are on the axes of each space group's standard setting. Each crystal was relaxed beforehand in r²SCAN+rVV10 in VASP. The learned potential PET-MAD ranked its faces and endings, and with D3 chose the arrangement, and but for magnetic metals and some other magnets set the film's thinning and inner displacements and each slab's far face, which DFT holds as they are. r²SCAN+rVV10 in our DFT code (PAW, 480 eV, dipole correction) relaxed up to 6 Å on each side of the interface, and the same atoms of each slab alone, for up to three pairs of endings. The values are those of the pair with the highest work of separation less the cost of its two cuts, which is the potential's less what the bare slabs gain in DFT.", "check_against_measurements": {"summary": "The works were compared with published values for 30 pairs. The 6 pairs of solid elements, whose values rest on estimated surface energies, were 0.27 J/m² off (root mean square), but the 24 of a metal on a carbide, nitride or boride, mostly measured as liquid drops and then raised by 28% (the median by which the solid metals' calculated surface energies exceed their liquids' measured surface tensions), were 1.3 J/m² too high on average, and their differences hardly beat predicting none (1.15 against 1.26 J/m²). The work functions of 41 faces, nearly all of elements, were 0.31 eV off, and 0.11 eV too low on average. Works between other compounds, and the distance, are unchecked. About a fifth of the library was added after this comparison: most of its magnets, ordered alloys and semimetals, every crystal of over 24 atoms, and those with Pr, Nd or a noble gas.", "properties": {"work of separation": {"bar": "missed, with an error in a change of 1.18 J/m², against a bar of 0.45 and 1.44 for predicting no change", "least_change_taken_as_resolved": "1.45 J/m²"}, "contact potential": {"bar": "missed, with an error in a change of 0.41 eV, against a bar of 0.30 and 0.82 for predicting no change", "least_change_taken_as_resolved": "0.45 eV"}}}, "warnings": ["Nothing tests how far the two crystals would react in time, or whether this interface could be grown. Other faces, endings or oxygen contents can give very different values."], "caution": "Some of these results are doubtful; see the notes after them.", "substrate": {"formula": "Nb2C", "space_group": "Pnma", "lattice_lengths_A": [10.951, 3.088, 4.964], "face": "(100)", "cells_in_the_ending": 1, "outer_planes_before_relaxing": "Nb, C at 0.9 Å, Nb at 1.7 Å, Nb at 2.7 Å", "on_the_relaxed_bare_face": "each element's outermost atom lies at a depth of 0.0 Å for Nb and 0.6 Å for C", "bare_work_function_eV": 3.5}, "film": {"formula": "V2AlC", "space_group": "P6_3/mmc", "lattice_lengths_A": [2.88, 2.88, 13.097], "face": "(10-10)", "cells_in_the_ending": 1, "outer_planes_before_relaxing": "Al, V₂ at 0.8 Å, C₂ at 1.7 Å, V₂Al at 2.5 Å", "on_the_relaxed_bare_face": "each element's outermost atom lies at a depth of 0.0 Å for Al, 0.9 Å for V and 1.4 Å for C", "note": "The lattice lengths are the unstrained crystal's, and the bare levels the strained film's.", "bare_work_function_eV": 4.36}, "fit": "2 cells of V₂AlC(10-10) on 5 of Nb₂C(100), with [1-210] along [011], in 76.6 Å² and 170 atoms; the film is strained by +3.3% and −1.6% in the plane and +0.1% along its normal", "values": {"work_of_separation_J_per_m2": 2.62, "shortest_distance_across_A": 2.04, "contact_potential_eV": 0.87}, "standard_errors": {"work_of_separation_J_per_m2": 0.02, "contact_potential_eV": 0.06, "shortest_distance_across_A": 0.01}, "definitions": {"work_of_separation_J_per_m2": "The energy to part the interface into two relaxed slabs, with the film still strained.", "shortest_distance_across_A": "The shortest distance between an atom of the substrate and one of the film.", "contact_potential_eV": "The film's work function less the substrate's, on the bare faces that join.", "standard_errors": "Rough allowances for tied endings, a field in a slab, charge in r²SCAN's bands or a semimetal's gap on the k-mesh. They aren't statistical, and leave out the method's own error."}, "search": ["the learned potential PET-MAD, with D3's dispersion, relaxed 32 placings of 2 pairs of endings, and has a work of separation of 2.78 J/m² for this one", "Nb₂C ends, before relaxing and in one cell of its face, in Nb, C at 0.9 Å, Nb at 1.7 Å, Nb at 2.7 Å", "V₂AlC ends, before relaxing and in one cell of its face, in Al, V₂ at 0.8 Å, C₂ at 1.7 Å, V₂Al at 2.5 Å"], "other_endings": ["in the same DFT with Nb₂C ending in another arrangement of the same planes, which ranks 0.20 J/m² behind: contact potential +0.98 eV and work of separation 2.58 J/m², with a bare work function of 3.38 eV for Nb₂C and Al–C nearest across (its joined cell's furthest atom, of Al, moved 1.87 Å; less sure, for a rearranged joined cell)", "another pair of endings ties with the first, in this ranking or in the potential's alone, so its values could have come first"], "bonding": "shortest distance across 2.04 Å (Al–C, the film's atom first); contacts within 1.17 times their covalent radii and 0.7 Å of both atoms' shortest: Al–C 1.3 per nm² at 2.04 Å, V–C 2.6 per nm² at 2.07–2.20 Å, V–Nb 3.9 per nm² at 2.33–3.05 Å, C–Nb 5.2 per nm² at 2.39–2.59 Å, Al–Nb 1.3 per nm² at 2.49 Å", "structure": {"cell_A": [[3.088, 4.964, 0.0], [-12.351, 4.964, 0.0], [0.0, 0.0, 43.2]], "symbols": "Nb C Nb Nb C Nb Nb C Nb Nb C Nb Nb C Nb Nb C Nb Nb C Nb Nb C Nb Nb C Nb Nb C Nb Nb C Nb Nb C Nb Nb C Nb Nb C Nb Nb C Nb Nb C Nb Nb C Nb Nb C Nb Nb C Nb Nb C Nb Nb C Nb Nb C Nb Nb C Nb Nb C Nb Nb C Nb Nb C Nb Nb C Nb Nb C Nb Nb C Nb Nb C Nb Al V V C C V V Al V V Al C C V V Al V V Al C C V V Al V V Al C C V V Al V V Al C C V V Al Al V V C C V V Al V V Al C C V V Al V V Al C C V V Al V V Al C C V V Al V V Al C C V V Al", "substrate_atoms": 90, "positions_from_the_learned_potential_A": [[-6.94, 8.63, 7.29], [-8.49, 7.36, 7.86], [-6.94, 6.09, 8.73], [-8.49, 8.63, 9.83], [-10.03, 4.94, 10.65], [-8.49, 6.2, 11.48], [-6.95, 8.7, 12.5], [-8.49, 5.01, 13.36], [-6.95, 6.28, 14.22], [-8.49, 8.77, 15.24], [-6.95, 7.5, 16.11], [-8.49, 6.22, 16.97], [-6.93, 8.68, 17.94], [-8.47, 7.44, 18.78], [-6.93, 6.12, 19.64], [-8.52, 8.63, 20.64], [-10.07, 5.0, 21.35], [-8.48, 6.21, 22.18], [-6.94, 3.66, 7.29], [-5.4, 7.36, 7.86], [-3.86, 6.09, 8.73], [-8.49, 3.66, 9.83], [-6.95, 4.94, 10.65], [-5.4, 6.2, 11.48], [-6.95, 3.74, 12.5], [-5.4, 5.01, 13.36], [-3.86, 6.28, 14.22], [-8.49, 3.8, 15.24], [-3.86, 7.5, 16.11], [-5.4, 6.22, 16.97], [-6.92, 3.7, 17.99], [-5.38, 7.4, 18.81], [-3.85, 6.11, 19.69], [-8.48, 3.68, 20.64], [-6.9, 4.86, 21.57], [-5.25, 6.19, 22.18], [-3.86, 3.66, 7.29], [-5.4, 2.4, 7.86], [-0.77, 6.09, 8.73], [-5.4, 3.66, 9.83], [-3.86, 4.94, 10.65], [-2.32, 6.2, 11.48], [-3.86, 3.74, 12.5], [-2.32, 5.01, 13.36], [-0.77, 6.28, 14.22], [-5.4, 3.8, 15.24], [-3.86, 2.53, 16.11], [-2.32, 6.22, 16.97], [-3.87, 3.7, 18.03], [-5.4, 2.43, 18.88], [-0.78, 6.15, 19.75], [-5.36, 3.54, 20.86], [-3.76, 4.8, 21.63], [-2.38, 6.06, 22.57], [-10.03, 8.63, 7.29], [0.78, 2.4, 7.86], [-10.03, 6.09, 8.73], [0.77, 3.66, 9.83], [2.32, 4.94, 10.65], [-11.58, 6.2, 11.48], [2.32, 3.74, 12.5], [-11.58, 5.01, 13.36], [-10.04, 6.28, 14.22], [0.77, 3.8, 15.24], [-10.04, 7.5, 16.11], [0.77, 1.26, 16.97], [2.31, 3.75, 17.94], [0.75, 2.49, 18.79], [-10.03, 6.19, 19.55], [0.74, 3.74, 20.66], [2.26, 4.9, 21.56], [0.67, 1.37, 22.08], [-0.77, 3.66, 7.29], [-2.31, 2.4, 7.86], [-0.77, 1.13, 8.73], [-2.31, 3.66, 9.83], [-0.77, 4.94, 10.65], [-2.32, 1.24, 11.48], [-0.77, 3.74, 12.5], [0.77, 5.01, 13.36], [-0.77, 1.32, 14.22], [-2.32, 3.8, 15.24], [-0.77, 2.53, 16.11], [-2.32, 1.26, 16.97], [-0.81, 3.73, 17.99], [-2.34, 2.45, 18.88], [-0.78, 1.2, 19.7], [-2.24, 3.57, 20.88], [-0.77, 4.93, 21.73], [-2.32, 1.1, 22.58], [-2.84, 2.62, 35.91], [-5.41, 2.6, 35.11], [1.28, 5.13, 35.12], [1.54, 3.21, 34.61], [-5.67, 4.51, 34.61], [-7.26, 3.81, 33.67], [-10.77, 6.39, 33.67], [-0.52, 6.35, 33.6], [-4.63, 3.85, 32.86], [-1.05, 1.39, 32.86], [-8.24, 6.35, 32.87], [0.67, 2.0, 32.02], [-6.36, 3.25, 32.02], [-6.5, 5.1, 31.18], [-10.0, 7.59, 31.19], [-2.84, 2.62, 31.18], [-5.39, 2.63, 30.39], [1.25, 5.1, 30.39], [-9.02, 5.11, 30.38], [1.4, 3.24, 29.56], [-5.55, 4.48, 29.55], [-7.2, 3.83, 28.72], [-10.83, 6.37, 28.72], [-0.53, 6.34, 28.69], [-4.58, 3.86, 27.89], [-1.1, 1.37, 27.9], [-8.32, 6.23, 28.11], [0.57, 1.99, 27.06], [-6.22, 3.18, 27.04], [-4.77, 7.52, 26.16], [-11.63, 5.08, 26.16], [-1.36, 5.08, 26.09], [-5.41, 2.66, 25.28], [1.18, 5.08, 25.42], [-9.03, 4.83, 25.45], [1.18, 3.34, 24.5], [-5.59, 4.47, 24.46], [-7.16, 3.82, 23.49], [-10.74, 6.34, 24.2], [-8.43, 7.18, 24.46], [-1.29, 5.11, 35.91], [-3.87, 5.08, 35.11], [-0.26, 2.64, 35.12], [-0.01, 0.73, 34.61], [-4.12, 7.0, 34.61], [-5.71, 6.29, 33.67], [-9.23, 8.88, 33.67], [-2.07, 3.86, 33.6], [-3.09, 6.34, 32.86], [0.49, 3.88, 32.86], [-6.7, 8.83, 32.87], [2.21, 4.48, 32.02], [-4.81, 5.73, 32.02], [-4.95, 7.58, 31.18], [-11.54, 5.11, 31.19], [-1.3, 5.11, 31.18], [-3.84, 5.11, 30.39], [-0.3, 2.62, 30.39], [-7.47, 7.59, 30.38], [-0.14, 0.76, 29.56], [-4.0, 6.97, 29.55], [-5.72, 6.37, 28.65], [-9.24, 8.82, 28.68], [-2.08, 3.85, 28.7], [-3.05, 6.32, 27.89], [0.43, 3.85, 27.9], [-9.69, 4.07, 28.15], [2.1, 4.51, 27.06], [-4.71, 5.67, 27.02], [-6.5, 5.06, 26.3], [-10.05, 7.6, 26.31], [-2.9, 2.62, 26.12], [-3.9, 5.12, 25.29], [-0.37, 2.58, 25.41], [-7.26, 7.61, 26.39], [-0.41, 0.88, 24.31], [-3.95, 6.87, 24.18], [-6.06, 6.46, 24.36], [-9.72, 9.0, 23.4], [-6.92, 8.78, 23.05]], "relaxed_positions_A": [[-6.94, 8.63, 7.29], [-8.49, 7.36, 7.86], [-6.94, 6.09, 8.73], [-8.49, 8.63, 9.83], [-10.03, 4.94, 10.65], [-8.49, 6.2, 11.48], [-6.95, 8.7, 12.5], [-8.49, 5.01, 13.36], [-6.95, 6.28, 14.22], [-8.49, 8.77, 15.24], [-6.95, 7.5, 16.11], [-8.49, 6.22, 16.97], [-6.94, 8.67, 17.94], [-8.47, 7.43, 18.8], [-6.93, 6.11, 19.67], [-8.53, 8.64, 20.68], [-10.08, 4.99, 21.43], [-8.46, 6.19, 22.24], [-6.94, 3.66, 7.29], [-5.4, 7.36, 7.86], [-3.86, 6.09, 8.73], [-8.49, 3.66, 9.83], [-6.95, 4.94, 10.65], [-5.4, 6.2, 11.48], [-6.95, 3.74, 12.5], [-5.4, 5.01, 13.36], [-3.86, 6.28, 14.22], [-8.49, 3.8, 15.24], [-3.86, 7.5, 16.11], [-5.4, 6.22, 16.97], [-6.92, 3.68, 18.0], [-5.39, 7.39, 18.82], [-3.86, 6.08, 19.71], [-8.49, 3.68, 20.66], [-6.89, 4.84, 21.61], [-5.23, 6.18, 22.22], [-3.86, 3.66, 7.29], [-5.4, 2.4, 7.86], [-0.77, 6.09, 8.73], [-5.4, 3.66, 9.83], [-3.86, 4.94, 10.65], [-2.32, 6.2, 11.48], [-3.86, 3.74, 12.5], [-2.32, 5.01, 13.36], [-0.77, 6.28, 14.22], [-5.4, 3.8, 15.24], [-3.86, 2.53, 16.11], [-2.32, 6.22, 16.97], [-3.87, 3.69, 18.03], [-5.4, 2.41, 18.89], [-0.78, 6.12, 19.75], [-5.38, 3.52, 20.9], [-3.77, 4.76, 21.65], [-2.37, 6.01, 22.61], [-10.03, 8.63, 7.29], [0.78, 2.4, 7.86], [-10.03, 6.09, 8.73], [0.77, 3.66, 9.83], [2.32, 4.94, 10.65], [-11.58, 6.2, 11.48], [2.32, 3.74, 12.5], [-11.58, 5.01, 13.36], [-10.04, 6.28, 14.22], [0.77, 3.8, 15.24], [-10.04, 7.5, 16.11], [0.77, 1.26, 16.97], [2.31, 3.73, 17.94], [0.76, 2.47, 18.8], [-10.03, 6.16, 19.59], [0.76, 3.73, 20.67], [2.26, 4.9, 21.58], [0.66, 1.4, 22.16], [-0.77, 3.66, 7.29], [-2.31, 2.4, 7.86], [-0.77, 1.13, 8.73], [-2.31, 3.66, 9.83], [-0.77, 4.94, 10.65], [-2.32, 1.24, 11.48], [-0.77, 3.74, 12.5], [0.77, 5.01, 13.36], [-0.77, 1.32, 14.22], [-2.32, 3.8, 15.24], [-0.77, 2.53, 16.11], [-2.32, 1.26, 16.97], [-0.8, 3.71, 17.99], [-2.33, 2.43, 18.89], [-0.77, 1.18, 19.7], [-2.23, 3.59, 20.86], [-0.76, 4.88, 21.73], [-2.33, 1.05, 22.6], [-2.83, 2.6, 35.98], [-5.4, 2.58, 35.18], [1.29, 5.1, 35.18], [1.55, 3.19, 34.67], [-5.66, 4.49, 34.67], [-7.25, 3.79, 33.74], [-10.76, 6.37, 33.73], [-0.51, 6.32, 33.66], [-4.62, 3.83, 32.92], [-1.04, 1.37, 32.93], [-8.23, 6.32, 32.93], [0.68, 1.98, 32.08], [-6.35, 3.23, 32.08], [-6.49, 5.07, 31.25], [-9.99, 7.57, 31.25], [-2.83, 2.6, 31.25], [-5.38, 2.61, 30.45], [1.26, 5.08, 30.46], [-9.01, 5.08, 30.44], [1.41, 3.22, 29.62], [-5.54, 4.46, 29.62], [-7.18, 3.79, 28.77], [-10.83, 6.36, 28.77], [-0.53, 6.31, 28.75], [-4.57, 3.83, 27.96], [-1.1, 1.36, 27.96], [-8.32, 6.2, 28.15], [0.58, 1.98, 27.1], [-6.21, 3.14, 27.1], [-4.74, 7.46, 26.19], [-11.59, 5.07, 26.23], [-1.36, 5.06, 26.15], [-5.39, 2.62, 25.33], [1.17, 5.09, 25.47], [-8.94, 4.8, 25.38], [1.16, 3.34, 24.51], [-5.56, 4.41, 24.52], [-7.1, 3.74, 23.5], [-10.73, 6.32, 24.31], [-8.43, 7.24, 24.49], [-1.28, 5.08, 35.98], [-3.86, 5.06, 35.18], [-0.25, 2.62, 35.18], [0.0, 0.71, 34.67], [-4.11, 6.97, 34.67], [-5.7, 6.27, 33.74], [-9.22, 8.85, 33.73], [-2.06, 3.84, 33.66], [-3.08, 6.31, 32.92], [0.5, 3.85, 32.93], [-6.69, 8.81, 32.93], [2.22, 4.46, 32.08], [-4.8, 5.71, 32.08], [-4.94, 7.56, 31.25], [-11.53, 5.09, 31.25], [-1.29, 5.08, 31.25], [-3.84, 5.09, 30.45], [-0.29, 2.6, 30.46], [-7.46, 7.56, 30.44], [-0.13, 0.74, 29.62], [-3.99, 6.94, 29.62], [-5.7, 6.34, 28.7], [-9.24, 8.81, 28.73], [-2.07, 3.83, 28.76], [-3.04, 6.29, 27.96], [0.44, 3.84, 27.97], [-9.7, 4.04, 28.21], [2.1, 4.51, 27.1], [-4.7, 5.64, 27.08], [-6.45, 5.0, 26.34], [-10.06, 7.6, 26.33], [-2.88, 2.6, 26.2], [-3.89, 5.07, 25.32], [-0.37, 2.59, 25.45], [-7.24, 7.58, 26.43], [-0.44, 0.89, 24.35], [-3.93, 6.82, 24.24], [-6.05, 6.4, 24.39], [-9.75, 9.04, 23.44], [-6.9, 8.72, 23.05]], "largest_force_eV_per_A": 0.066}, "notes_on_the_results": {"warnings": ["The joined cell has rearranged, moving an atom of Al in V₂AlC by 1.8 Å, and another search could end elsewhere."]}, "run_times": ["structure search with the learned potential PET-MAD and D3 (170 atoms): 354 s on 16 vCPUs (AMD EPYC).", "r²SCAN+rVV10 relaxation of a slab in our DFT code, 3 runs (80 to 170 atoms): 140 to 905 s each on 16 vCPUs (Intel Xeon).", "r²SCAN+rVV10 single point of a slab in our DFT code, 2 runs (170 atoms): 273 to 417 s each on 60 vCPUs (Intel Xeon).", "r²SCAN+rVV10 relaxation of a slab in our DFT code, 2 runs (90 atoms): 569 to 764 s each on 16 vCPUs (Intel Xeon).", "r²SCAN+rVV10 single point of a slab in our DFT code, 2 runs (90 atoms): 693 to 781 s each on 16 vCPUs (Intel Xeon).", "r²SCAN+rVV10 single point of a slab in our DFT code (80 atoms): 228 s on 16 vCPUs (Intel Xeon)."]}